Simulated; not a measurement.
{"formula": "NaVSi2O6", "space_group": "C2/c", "property": "the elastic constants, and the bulk, shear and Young's moduli", "method": {"name": "small strains, starting from the crystal as relaxed in AM05", "program": "VASP 6.6.1", "run_in": "AM05", "as_run": ["VASP strained the relaxed crystal, in AM05."], "in_general": "The cell is strained slightly along each independent direction, its atoms are relaxed, and the elastic constants are read from the stresses, in the ground state's own method and magnetic order. The moduli are Hill's means for a dense polycrystal at 0 K. They say how a perfect crystal gives at first, and nothing of when it yields or breaks. Our DFT code, VASP or ABINIT gives the forces and stresses, and our own scripts fit the constants to them. Outside our DFT code they also relax the atoms, and they correct VASP's stress for its cutoff.", "caveats": ["The ground state's runs didn't search the filling of the open d or f shell, so a state of lower energy, perhaps with a gap, may have been missed."]}, "notes": ["VASP strained the relaxed crystal, in AM05."], "caution": "Some of these results are doubtful; see the notes after them.", "structure": {"cell": {"a": 9.75, "b": 8.751, "c": 5.274, "beta": 107.15}, "sites": [["Na", "4e", 0, 0.1989, 0.25], ["V", "4e", 0, 0.5904, 0.25], ["Si", "8f", 0.2082, 0.0927, 0.768], ["O", "8f", 0.1157, 0.4185, 0.1387], ["O", "8f", 0.1382, 0.2595, 0.6991], ["O", "8f", 0.1475, 0.0084, 0.9922]], "relaxed_in": "AM05", "starting_structure": "a measured one from the Crystallography Open Database"}, "values": {"bulk_modulus_in_GPa": null, "shear_modulus_in_GPa": null, "Young's_modulus_in_GPa": null}, "notes_on_the_results": {"notes": ["Stiffness: no reliable result. A strained cell lies 0.7 meV per atom lower than it would if its stress were linear in the strain, so the stresses give no reliable elastic constants. That can happen where a strain lets an open shell's orbitals or spins settle into another state, or where the crystal is near an instability.", "A linear fit to the stresses all the same gives, in GPa, C₁₁ = 205, C₁₂ = 85.4, C₁₃ = 56.5, C₂₂ = 188, C₂₃ = 52.8, C₃₃ = 239, C₄₄ = 38.6, C₅₅ = 50.4, C₆₆ = 71.7, C₁₅ = 15.9, C₂₅ = 10.6, C₃₅ = 13.3, C₄₆ = 17.9 (atoms relaxed under strains of about 2%, x along a and y in the plane of a and b). Hill's mean of those gives a bulk modulus of 112 GPa and a shear modulus of 57.0 GPa. These numbers may be far off, and don't count as results."]}, "run_times": {"this_calculation": ["The learned potential PET-OMat, finite-difference Hessian to precondition DFT's relaxation, 9 runs (20 atoms): 9 to 13 s each on 4 vCPUs (AMD EPYC), summing to 1.7 min.", "VASP, AM05 relaxation in a fixed cell for the elastic constants, 9 runs (20 atoms, 891 k-points, spin-polarised): from 58 min (2 steps) to 6.4 h (6 steps) on 32 vCPUs (AMD EPYC), summing to 27 h.", "VASP, AM05 single point for the elastic constants (20 atoms, 891 k-points, spin-polarised): 47 min on 32 vCPUs (AMD EPYC).", "Together these used 885 vCPU-hours."]}}